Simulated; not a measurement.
{"formula": "Tl2AgNpCl8", "space_group": "P2/m", "property": "magnetic ground state among collinear orders", "method": {"name": "r²SCAN+rVV10", "program": "dft", "known_error": "On compounds of Ce, Yb and the actinides in our tests, it told rightly whether a magnet has a net moment or is an antiferromagnet in 29 of 41, and gave moments to 30 of 43 that have no magnetic order."}, "notes": ["The moments are spins alone, and a site's is that within a sphere whose radius is about 0.4 of its atom's shortest bond.", "A label such as Cl1 counts that element's sites, in the structure's order.", "The values with spin–orbit coupling rest on a further run, with no atom moved and the spins started along c. All the others leave it out. A small change in an actinide's spin doesn't show that the coupling matters little.", "A partly filled 5f shell has several states in r²SCAN, and a calculation can end in one that is up to 0.1 eV per atom above the lowest, with another gap and another ranking of the magnetic orders.", "The moments on neptunium are the spins alone, without the orbital moment, which opposes the spin and is usually as large or larger. The real moments on neptunium, and their order, may be quite different, or they may vanish.", "r²SCAN puts the filled 5f levels of neptunium too high and the empty ones too low, which can close a gap.", "Without a U, r²SCAN+rVV10 can turn an insulating oxide or halide with moments into a metal.", "r²SCAN+rVV10 can give a metal moments that are too large, or that the real one lacks, and can choose the wrong order."], "caution": "Some of these results are doubtful; see the notes after them.", "values": {"magnetic_order": "antiferromagnetic", "kind_of_order_is_decided_in_this_method": true, "net_moment_μB_per_formula_unit": 0.0, "site_moments_μB": {"Ag": [0.3, -0.3], "Np": [2.85, -2.85], "Cl1": [0.11, -0.11], "Cl3": [0.05, -0.05]}, "with_spin_orbit": {"sizes_of_spin_moments_μB": {"Ag": 0.28, "Np": 2.7}}, "without_it_on_the_same_k_points": {"sizes_of_spin_moments_μB": {"Ag": 0.3, "Np": 2.85}}, "list_of_orders": [{"order": "the ground state's order (spins opposed in all of the Np–Np pairs at 6.34 Å, none at 7.08 Å and none at 8.04 Å)", "energy_meV_per_magnetic_atom": -11.4}, {"order": "spins opposed in all of the Np–Np pairs at 6.34 Å, all at 7.08 Å and none at 8.04 Å", "energy_meV_per_magnetic_atom": -10.6}, {"order": "spins opposed in none of the Np–Np pairs at 6.34 Å, all at 7.08 Å and none at 8.04 Å", "energy_meV_per_magnetic_atom": -6.7}, {"order": "parallel spins on Np with Ag opposed", "energy_meV_per_magnetic_atom": 0}]}, "structure": {"cell": {"a": 7.079, "b": 8.03, "c": 6.34, "beta": 91.25}, "sites": [["Tl", "2i", 0, 0.2303, 0], ["Ag", "1g", 0.5, 0, 0.5], ["Np", "1h", 0.5, 0.5, 0.5], ["Cl", "2m", 0.2056, 0, 0.3065], ["Cl", "2n", 0.1788, 0.5, 0.2942], ["Cl", "4o", 0.3748, 0.2641, 0.7466]], "relaxed_in": "r²SCAN+rVV10", "starting_structure": "a calculated one from the Alexandria database"}, "ground_state": {"method": "r²SCAN+rVV10", "program": "dft", "energy_above_hull_meV_per_atom": 92}, "notes_on_the_results": {"notes": ["By their coarse meshes of k-points, the list's energies can be several meV off.", "The crystal's relaxation moved far from the starting structure.", "Spins are opposed in all of the Np–Np pairs at 6.34 Å and in none at 7.08 Å. The spins form alternating (001) layers, 6.3 Å apart.", "This is the lowest state found from 13 collinear starts. The list's distances and energies, per Np, are from rougher runs with fewer k-points, on the structure relaxed from parallel spins. With the two compared states relaxed and with the full k-points, this state lies 10.9 meV per Np below the state whose large Np spins are parallel. The list leaves out further states, from +5.9 up.", "Spin–orbit coupling takes the ground state's density of states at the Fermi level from 0.13 to 0.25 per eV per atom."]}}